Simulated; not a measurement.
{"formula": "C22H24Cl2N2O4", "space_group": "P-1", "property": "electric field gradients and quadrupole couplings", "method": {"name": "r²SCAN+rVV10", "program": "dft", "known_error": "In our tests on 74 crystals, 83 quadrupole couplings of various elements lay typically 10% from the measured ones, and within 25% four times in five, though small ones can be far off."}, "notes": ["The gradients are for atoms at rest. Vzz is the tensor's principal value of largest size. A coupling is the size of eQVzz/h, for the isotope's tabulated quadrupole moment Q (Stone, IAEA, INDC(NDS)-0833, 2021). A site's number counts its element's sites in the structure's order.", "Our tests had no ²H, and no ¹⁴N in a molecule. Where water or a CH₃, NH₃ or NH₄ group turns, a measured coupling is an average, and can be far smaller."], "caution": "Some of these results are doubtful; see the notes after them.", "structure": {"cell": {"a": 8.481, "b": 8.586, "c": 9.429, "alpha": 119.41, "beta": 116.13, "gamma": 88.46}, "sites": [["C", "2i", 0.0018, 0.0821, 0.1748], ["C", "2i", 0.1104, 0.6459, 0.2733], ["C", "2i", 0.1173, 0.0919, 0.9739], ["C", "2i", 0.1261, 0.1744, 0.1649], ["C", "2i", 0.2752, 0.684, 0.2647], ["C", "2i", 0.3231, 0.833, 0.2601], ["C", "2i", 0.3655, 0.5639, 0.7584], ["C", "2i", 0.4232, 0.2767, 0.7688], ["C", "2i", 0.4743, 0.8543, 0.2415], ["C", "2i", 0.47, 0.4222, 0.7578], ["C", "2i", 0.4789, -0.0117, 0.771], ["H", "2i", 0.0409, 0.7565, 0.2851], ["H", "2i", 0.0176, 0.5162, 0.1466], ["H", "2i", 0.1447, 0.6295, 0.3903], ["H", "2i", 0.2406, 0.9323, 0.2696], ["H", "2i", 0.2889, 0.5337, 0.6157], ["H", "2i", 0.27, 0.5615, 0.806], ["H", "2i", 0.3397, 0.4493, 0.258], ["H", "2i", 0.3063, 0.2644, 0.785], ["H", "2i", 0.3404, 0.9665, 0.7445], ["H", "2i", 0.431, 0.9823, 0.0881], ["H", "2i", 0.4577, 0.7001, 0.848], ["H", "2i", 0.5013, 0.8625, 0.6761], ["O", "2i", 0.2155, 0.1851, 0.963], ["O", "2i", 0.2467, 0.3182, 0.2997], ["N", "2i", 0.3815, 0.5635, 0.2579], ["Cl", "2i", 0.0119, 0.1715, 0.3898]], "relaxed_in": "r²SCAN+rVV10", "starting_structure": "a measured one from the Crystallography Open Database"}, "values": {"sites": {"C1": {"Vzz_1e21_V_per_m2": 4.37, "asymmetry": 0.04}, "C2": {"Vzz_1e21_V_per_m2": 1.18, "asymmetry": 0.56}, "C3": {"Vzz_1e21_V_per_m2": 3.61, "asymmetry": 0.27}, "C4": {"Vzz_1e21_V_per_m2": 3.41, "asymmetry": 0.43}, "C5": {"Vzz_1e21_V_per_m2": -3.16, "asymmetry": 0.86}, "C6": {"Vzz_1e21_V_per_m2": 2.38, "asymmetry": 0.11}, "C7": {"Vzz_1e21_V_per_m2": 1.27, "asymmetry": 0.14}, "C8": {"Vzz_1e21_V_per_m2": 2.44, "asymmetry": 0.15}, "C9": {"Vzz_1e21_V_per_m2": 4.43, "asymmetry": 0.1}, "C10": {"Vzz_1e21_V_per_m2": -3.34, "asymmetry": 0.93}, "C11": {"Vzz_1e21_V_per_m2": 1.0, "asymmetry": 0.9}, "H1": {"Vzz_1e21_V_per_m2": 2.74, "asymmetry": 0.06, "isotope": "2H", "quadrupole_coupling_size_MHz": 0.19, "highest_NQR_line_MHz": 0.145}, "H2": {"Vzz_1e21_V_per_m2": 2.77, "asymmetry": 0.04, "isotope": "2H", "quadrupole_coupling_size_MHz": 0.192, "highest_NQR_line_MHz": 0.146}, "H3": {"Vzz_1e21_V_per_m2": 2.78, "asymmetry": 0.05, "isotope": "2H", "quadrupole_coupling_size_MHz": 0.192, "highest_NQR_line_MHz": 0.146}, "H4": {"Vzz_1e21_V_per_m2": 2.82, "asymmetry": 0.09, "isotope": "2H", "quadrupole_coupling_size_MHz": 0.195, "highest_NQR_line_MHz": 0.15}, "H5": {"Vzz_1e21_V_per_m2": 2.71, "asymmetry": 0.02, "isotope": "2H", "quadrupole_coupling_size_MHz": 0.187, "highest_NQR_line_MHz": 0.141}, "H6": {"Vzz_1e21_V_per_m2": 2.84, "asymmetry": 0.05, "isotope": "2H", "quadrupole_coupling_size_MHz": 0.197, "highest_NQR_line_MHz": 0.15}, "H7": {"Vzz_1e21_V_per_m2": 2.05, "asymmetry": 0.24, "isotope": "2H", "quadrupole_coupling_size_MHz": 0.141, "highest_NQR_line_MHz": 0.114}, "H8": {"Vzz_1e21_V_per_m2": 2.8, "asymmetry": 0.07, "isotope": "2H", "quadrupole_coupling_size_MHz": 0.193, "highest_NQR_line_MHz": 0.149}, "H9": {"Vzz_1e21_V_per_m2": 2.73, "asymmetry": 0.05, "isotope": "2H", "quadrupole_coupling_size_MHz": 0.189, "highest_NQR_line_MHz": 0.144}, "H10": {"Vzz_1e21_V_per_m2": 2.75, "asymmetry": 0.03, "isotope": "2H", "quadrupole_coupling_size_MHz": 0.19, "highest_NQR_line_MHz": 0.144}, "H11": {"Vzz_1e21_V_per_m2": 2.74, "asymmetry": 0.03, "isotope": "2H", "quadrupole_coupling_size_MHz": 0.19, "highest_NQR_line_MHz": 0.144}, "H12": {"Vzz_1e21_V_per_m2": 2.75, "asymmetry": 0.04, "isotope": "2H", "quadrupole_coupling_size_MHz": 0.19, "highest_NQR_line_MHz": 0.144}, "O1": {"Vzz_1e21_V_per_m2": -16.2, "asymmetry": 0.06, "isotope": "17O", "quadrupole_coupling_size_MHz": 10.0, "highest_NQR_line_MHz": 3.0}, "O2": {"Vzz_1e21_V_per_m2": -14.3, "asymmetry": 0.37, "isotope": "17O", "quadrupole_coupling_size_MHz": 8.84, "highest_NQR_line_MHz": 2.59}, "N": {"Vzz_1e21_V_per_m2": 2.77, "asymmetry": 0.07, "isotope": "14N", "quadrupole_coupling_size_MHz": 1.37, "highest_NQR_line_MHz": 1.05}, "Cl": {"Vzz_1e21_V_per_m2": 34.4, "asymmetry": 0.14, "Vzz_axis": "towards a neighbouring C", "isotope": "35Cl", "quadrupole_coupling_size_MHz": 67.9, "highest_NQR_line_MHz": 34.1}}}, "ground_state": {"method": "r²SCAN+rVV10", "program": "dft", "energy_above_hull_meV_per_atom": 215, "magnetic_order": "none"}, "notes_on_the_results": {"notes": ["By Löwdin's projections, Cl's p orbital along the axis of Vzz holds 1.29 electrons, and the two across it 1.94 each on average. These counts move charge from anions to cations, so they compare only between sites with like neighbours, and to about 0.03 electron. In our tests such counts followed large changes of a gradient, but not always those of about 10%.", "Where the asymmetry is near 1, Vzz's sign and axis say little.", "The remaining notes are on the crystal's structure and ground state.", "The crystal's relaxation moved far from the starting structure.", "Its volume ends 9% smaller than in the measured structure from which it began. The calculation leaves out thermal and zero-point expansion.", "In our tests on crystals of molecules, so narrow a gap in r²SCAN+rVV10 was typically 25 to 40% narrower than HSE06's, which may itself be too narrow."]}, "run_times": {"this_property": ["r²SCAN+rVV10 single point with electric field gradients (54 atoms, 100 k-points): 28 s on 16 vCPUs (AMD EPYC).", "r²SCAN+rVV10 single point (54 atoms, 100 k-points): 47 s on 16 vCPUs (AMD EPYC).", "Together these used 20 vCPU-minutes."]}}